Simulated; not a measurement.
{"formula": "HfO2", "space_group": "Pbca", "property": "thermal expansion", "method": {"name": "the quasi-harmonic approximation to first order (Grüneisen's relation), by finite displacements in r²SCAN", "program": "The DFT code for the forces and stresses, with our own scripts for the phonons and their sums", "known_error": "In our test of r²SCAN on 31 insulators without moments, mostly simple and all bonded in three dimensions, the mean coefficient near 300 K was typically 9% from the measured one, and nine in ten were within 20%, while the seven whose axes were compared, all uniaxial, were typically 1 × 10⁻⁶/K off along an axis and 4 at worst, which a crystal that expands more may exceed."}, "notes": ["The phonons are frozen waves at 4 special wavevectors, in supercells of up to 48 atoms, with the crystal pulled and pushed by up to 0.8%.", "The modes and the stiffness are kept as at 0 K, so above 300 K a real crystal's coefficient usually rises further than these do.", "The full quasi-harmonic approximation, which lets the crystal soften as it swells and here, as a simplification, takes each frequency as a straight line in the strain, tends to overshoot in insulators.", "The listed modes are at the volume of 0 K, and their Grüneisen parameters are for pressure from all sides. A single mode's is less sure than a group's, above all at a low frequency.", "Left out are defects, melting and other changes of phase, and any anharmonicity beyond the modes' shift with strain.", "A mean coefficient is over the directions, and at one temperature unless a range is named. The bulk moduli are Reuss's bound. Those at 0 and 300 K are the static lattice's at those temperatures' volumes, so they have only the softening that comes from swelling. The modes are grouped by frequency, and their Grüneisen parameters are weighted by heat capacity. Those, the thermal pressures and any compliances are at the volume of 0 K with zero-point motion, and the mean coefficient is the thermal pressure over three times the modulus there.", "Wavevectors q are in the reciprocal axes of the conventional cell.", "The values leave out spin–orbit coupling.", "The remaining notes are on the crystal's structure and ground state.", "The measured crystal that matches it was made under high pressure, and may be only metastable at normal pressure.", "A real form can lie above another if it is made at high pressure or temperature. DFT can also misrank two forms, as r²SCAN puts rutile above anatase, and hcp Co above bcc.", "The gap in r²SCAN is typically 20 to 30% too narrow, by our tests."], "values": {"mean_linear_expansion_at_300_K_1e-6_per_K": 5.7, "expansion_by_axis_at_300_K_1e-6_per_K": {"a": 6.1, "b": 6.1, "c": 5.0}, "thermal_pressure_by_axis_at_300_K_MPa_per_K": {"a": 4.0, "b": 4.0, "c": 4.2}, "compliances_at_0_K_per_TPa": {"S11": 2.91, "S22": 3.23, "S33": 2.71, "S12": -0.75, "S13": -0.59, "S23": -0.96}, "mean_linear_expansion_by_temperature_1e-6_per_K": {"100 K": 2.2, "200 K": 4.5, "300 K": 5.7, "400 K": 6.4, "500 K": 6.8, "700 K": 7.1, "1000 K": 7.3, "1300 K": 7.4}, "mean_linear_expansion_from_300_to_1000_K_1e-6_per_K": 6.9, "fully_quasi_harmonic_expansion_at_300_K_1e-6_per_K": 5.9, "mean_gruneisen_parameter_at_300_K": 1.43, "mean_frequency_by_third_of_the_modes_cm-1": {"lowest": 148, "middle": 355, "highest": 594}, "gruneisen_parameter_by_third_of_the_modes": {"lowest": 1.4, "middle": 1.5, "highest": 1.4}, "part_of_mean_expansion_by_third_of_the_modes_1e-6_per_K": {"lowest": 2.3, "middle": 2.1, "highest": 1.3}, "thermal_pressure_at_300_K_MPa_per_K": 4.1, "zero_point_swelling_percent_of_volume": 0.6, "volume_at_300_K_Å3_per_atom": 11.14, "density_at_300_K_g_per_cm3": 10.46, "static_bulk_modulus_GPa": 240, "bulk_modulus_at_0_K_GPa": 236, "bulk_modulus_at_300_K_GPa": 234, "heat_capacity_at_constant_pressure_at_300_K_J_per_K_mol_atoms": 19.1, "specific_heat_at_300_K_J_per_g_K": 0.272, "calculated_wavevectors": [{"at": "q = (0, 1/2, 0)", "percent_of_zone": 25.0, "modes_as_cm-1_and_gruneisen_parameter": [[50, 1.1], [50, 1.1], [57, 1.4], [57, 1.4], [101, 0.7], [101, 0.7], [119, 2.2], [119, 2.2], [127, 1.8], [127, 1.8], [130, 1.7], [130, 1.7], [149, 1.5], [149, 1.5], [152, 2.1], [152, 2.1], [166, 1.2], [166, 1.2], [200, 0.68], [200, 0.68], [230, 1.48], [230, 1.48], [233, 1.09], [233, 1.09], [241, 0.65], [241, 0.65], [264, 1.27], [264, 1.27], [303, 1.07], [303, 1.07], [308, 2.75], [308, 2.75], [312, 1.6], [312, 1.6], [326, 2.33], [326, 2.33], [350, 2.25], [350, 2.25], [354, 2.36], [354, 2.36], [386, 2.91], [386, 2.91], [390, 1.71], [390, 1.71], [411, 1.44], [411, 1.44], [432, 1.6], [432, 1.6], [471, 1.04], [471, 1.04], [495, 1.25], [495, 1.25], [499, 1.01], [499, 1.01], [560, 1.53], [560, 1.53], [567, 1.28], [567, 1.28], [591, 1.5], [591, 1.5], [596, 1.57], [596, 1.57], [627, 1.38], [627, 1.38], [640, 1.04], [640, 1.04], [688, 1.35], [688, 1.35], [715, 1.31], [715, 1.31], [778, 1.17], [778, 1.17]]}, {"at": "q = (0, 1/2, 1/2)", "percent_of_zone": 25.0, "modes_as_cm-1_and_gruneisen_parameter": [[93, 1.4], [93, 1.4], [93, 1.4], [93, 1.4], [110, 1.7], [110, 1.7], [110, 1.7], [110, 1.7], [130, 1.6], [130, 1.6], [130, 1.6], [130, 1.6], [183, 1.34], [183, 1.34], [183, 1.34], [183, 1.34], [192, 1.44], [192, 1.44], [192, 1.44], [192, 1.44], [200, 1.33], [200, 1.33], [200, 1.33], [200, 1.33], [248, 0.57], [248, 0.57], [248, 0.57], [248, 0.57], [306, 1.35], [306, 1.35], [306, 1.35], [306, 1.35], [337, 2.09], [337, 2.09], [337, 2.09], [337, 2.09], [374, 1.85], [374, 1.85], [374, 1.85], [374, 1.85], [407, 1.6], [407, 1.6], [407, 1.6], [407, 1.6], [437, 1.08], [437, 1.08], [437, 1.08], [437, 1.08], [473, 1.66], [473, 1.66], [473, 1.66], [473, 1.66], [514, 1.61], [514, 1.61], [514, 1.61], [514, 1.61], [577, 1.29], [577, 1.29], [577, 1.29], [577, 1.29], [596, 1.43], [596, 1.43], [596, 1.43], [596, 1.43], [676, 1.23], [676, 1.23], [676, 1.23], [676, 1.23], [730, 1.37], [730, 1.37], [730, 1.37], [730, 1.37]]}, {"at": "q = (1/2, 1/2, 0)", "percent_of_zone": 25.0, "modes_as_cm-1_and_gruneisen_parameter": [[94, 1.2], [94, 1.2], [94, 1.2], [94, 1.2], [110, 1.5], [110, 1.5], [110, 1.5], [110, 1.5], [129, 1.7], [129, 1.7], [129, 1.7], [129, 1.7], [176, 1.29], [176, 1.29], [176, 1.29], [176, 1.29], [183, 1.2], [183, 1.2], [183, 1.2], [183, 1.2], [209, 1.15], [209, 1.15], [209, 1.15], [209, 1.15], [269, 0.93], [269, 0.93], [269, 0.93], [269, 0.93], [295, 0.9], [295, 0.9], [295, 0.9], [295, 0.9], [340, 2.86], [340, 2.86], [340, 2.86], [340, 2.86], [376, 1.94], [376, 1.94], [376, 1.94], [376, 1.94], [399, 1.68], [399, 1.68], [399, 1.68], [399, 1.68], [450, 1.48], [450, 1.48], [450, 1.48], [450, 1.48], [499, 1.19], [499, 1.19], [499, 1.19], [499, 1.19], [511, 1.53], [511, 1.53], [511, 1.53], [511, 1.53], [569, 1.42], [569, 1.42], [569, 1.42], [569, 1.42], [594, 1.47], [594, 1.47], [594, 1.47], [594, 1.47], [660, 1.28], [660, 1.28], [660, 1.28], [660, 1.28], [727, 1.24], [727, 1.24], [727, 1.24], [727, 1.24]]}, {"at": "q = (1/2, 1/2, 1/2)", "percent_of_zone": 25.0, "modes_as_cm-1_and_gruneisen_parameter": [[107, 1.1], [107, 1.1], [107, 1.1], [107, 1.1], [111, 1.3], [111, 1.3], [111, 1.3], [111, 1.3], [128, 1.4], [128, 1.4], [128, 1.4], [128, 1.4], [130, 1.1], [130, 1.1], [130, 1.1], [130, 1.1], [204, 1.62], [204, 1.62], [204, 1.62], [204, 1.62], [215, 1.15], [215, 1.15], [215, 1.15], [215, 1.15], [291, 1.19], [291, 1.19], [291, 1.19], [291, 1.19], [296, 0.74], [296, 0.74], [296, 0.74], [296, 0.74], [377, 1.51], [377, 1.51], [377, 1.51], [377, 1.51], [398, 1.55], [398, 1.55], [398, 1.55], [398, 1.55], [435, 1.49], [435, 1.49], [435, 1.49], [435, 1.49], [449, 1.44], [449, 1.44], [449, 1.44], [449, 1.44], [487, 1.55], [487, 1.55], [487, 1.55], [487, 1.55], [522, 1.25], [522, 1.25], [522, 1.25], [522, 1.25], [543, 1.58], [543, 1.58], [543, 1.58], [543, 1.58], [581, 1.72], [581, 1.72], [581, 1.72], [581, 1.72], [678, 1.28], [678, 1.28], [678, 1.28], [678, 1.28], [702, 1.26], [702, 1.26], [702, 1.26], [702, 1.26]]}]}, "measured": ["The measured bulk modulus is 220 GPa, at room temperature, by x-ray diffraction under pressure (Ohtaka et al., Journal of the American Ceramic Society, 2001).", "Measured on HfO2 (tetragonal, P42/nmc): density 10 g/cm³.", "Measured on HfO2 (phase not stated): density 10.2 g/cm³.", "Measured on HfO2 (phase not stated): heat capacity 58.99 J/(mol K) (298 K).", "Measured on HfO2 (phase not stated): heat capacity 60.25 J/(mol K) (298.15 K).", "Measured on HfO2 (P21/c): heat capacity 60.3 J/(mol K) (298.15 K, evaluated compilation).", "Measured on HfO2 (monoclinic, P21/c): linear thermal expansion coefficient 6.3 10⁻⁶/K (298 to 1773 K).", "Measured on HfO2 (phase not stated): linear thermal expansion coefficient 6.5 10⁻⁶/K (technical insulator ceramic).", "Measured on HfO2 (monoclinic, P21/c): linear thermal expansion coefficient 5.8 10⁻⁶/K (ceramic, mean up to the upper temperature).", "Measured on HfO2 (phase not stated): linear thermal expansion coefficient 6.8 10⁻⁶/K.", "Measured on HfO2 (phase not stated): linear thermal expansion coefficient 5.8 10⁻⁶/K (293 to 1273 K).", "Measured on HfO2 (phase not stated): linear thermal expansion coefficient 6.5 10⁻⁶/K.", "Measured on HfO2 (monoclinic, P21/c): linear thermal expansion coefficient 5.8 10⁻⁶/K (ceramic, mean up to the stated temperature).", "Measured on HfO2 (monoclinic, P21/c): linear thermal expansion coefficient 6.1 10⁻⁶/K.", "Measured on HfO2 (monoclinic, P21/c): linear thermal expansion coefficient 6.5 10⁻⁶/K (273 to 673 K).", "Measured: volume 11.04 Å³/atom (diffraction)."], "structure": {"cell": {"a": 5.063, "b": 10.012, "c": 5.23}, "sites": [["Hf", "8c", 0.2453, 0.1155, 0.0351], ["O", "8c", 0.0023, 0.0229, 0.7385], ["O", "8c", 0.1275, 0.7102, 0.3742]], "relaxed_in": "r²SCAN", "starting_structure": "a measured one from the Crystallography Open Database"}, "ground_state": {"method": "r²SCAN", "program": "dft", "energy_above_hull_meV_per_atom": 15, "magnetic_order": "none"}, "notes_on_the_results": {"notes": ["As a check, a set that samples the zone more coarsely (one special wavevector, in a supercell of 48 atoms) gives a mean coefficient of 5.8 × 10⁻⁶/K and a mean Grüneisen parameter of 1.46. Along an axis the two sets' coefficients differ by up to 0.4 × 10⁻⁶/K. Both sets were chosen by the learned potentials PET-OMAD and PET-MAD, which give 6.1 and 5.7 × 10⁻⁶/K for the mean coefficient, on structures that the potentials relaxed and DFT didn't.", "In the coarser set of wavevectors, the Grüneisen parameters of the groups of modes differ by up to 0.11, and their mean frequencies by up to 2%.", "No mode at these wavevectors has a negative Grüneisen parameter.", "In DFT the crystal has no imaginary mode at the wavevectors that were calculated for these numbers, near the volume that zero-point motion gives it. It is stable throughout the zone in the learned potentials PET-OMAD, PET-MAD and PET-OMat, on structures that the potentials relaxed and DFT didn't.", "A separate calculation of its harmonic spectrum, by frozen waves, found no imaginary mode at its own wavevectors.", "The remaining notes are on the crystal's structure and ground state.", "The crystal lies 15 meV per atom above another structure of this formula, a measured one (COD 1528988) in space group P2_1/c."]}, "run_times": {"this_property": ["The learned potential PET-OMAD, relaxation, and quasi-harmonic phonons in supercells (24-atom unit cell): 7.5 min on 4 vCPUs (AMD EPYC).", "The learned potential PET-MAD, relaxation, and quasi-harmonic phonons in supercells (24-atom unit cell): 9.5 min on 4 vCPUs (AMD EPYC).", "The learned potential PET-OMat, relaxation, and quasi-harmonic phonons in supercells (24-atom unit cell): 5.7 min on 4 vCPUs (AMD EPYC).", "r²SCAN single point, 34 runs (24 atoms, 90 k-points): 21 to 34 s each on 4 vCPUs (AMD EPYC), summing to 15 min.", "r²SCAN single point, 276 runs (48 atoms): from 21 s (20 k-points) to 51 s (24 k-points) on 16 vCPUs (AMD EPYC), summing to 2.3 h.", "Together these used 39 vCPU-hours."]}}